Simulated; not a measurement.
{"formula": "BaZnCr2O8", "space_group": "R-3", "property": "band gap", "method": {"name": "HSE06, without phonons or spin–orbit coupling, but for the values that name the coupling", "program": "dft", "known_error": "We have no test on chromates, and in our tests on 35 oxides of other early transition metals with wide gaps, HSE06 lay 1.0 eV above the measured edge of absorption on average."}, "notes": ["The chromate ion also absorbs light below this gap, by an excitation within the ion, so the gap is no edge of absorption.", "HSE06's band edges were sought on its k-mesh, at points where the ground state's bands lie at or near their edges, and where its own levels pointed to a narrower gap. So a place that symmetry doesn't fix is usually taken from those bands, and is only rough.", "Coordinates of k are in the reciprocal axes of the conventional cell."], "structure": {"cell": {"a": 5.033, "c": 21.864}, "sites": [["Ba", "3a", 0, 0, 0], ["Zn", "3b", 0, 0, 0.5], ["Cr", "6c", 0, 0, 0.2437], ["O", "6c", 0, 0, 0.3188], ["O", "18f", 0.0143, 0.3613, 0.8889]], "relaxed_in": "r²SCAN", "starting_structure": "a calculated one from the Alexandria database"}, "values": {"band_gap_eV": 4.11, "gap_type": "indirect", "valence_top_at": "zone-boundary point k = (0, 0.5, 1)", "conduction_bottom_at": "near k = (0.33, 0.33, 0)", "least_direct_gap_eV": 4.15, "least_direct_gap_at": "near k = (0.61, −0.4, 0.81)", "band_gap_with_spin_orbit_eV": 4.11}, "ground_state": {"method": "r²SCAN", "program": "dft", "energy_above_hull_meV_per_atom": 29, "band_gap_eV": 2.91, "magnetic_order": "none"}, "notes_on_the_results": {"notes": ["Spin–orbit coupling doesn't change the gap in r²SCAN on this structure, and so is taken not to change HSE06's."]}, "run_times": {"this_property": ["HSE06 single point with band energies (12 atoms, 81 k-points, bands at 7 k-points): 22 s on 16 vCPUs (AMD EPYC).", "r²SCAN+SOC single point with band energies (12 atoms, 81 k-points, with a search for the band edges over many further k-points): 12 s on 16 vCPUs (AMD EPYC).", "Together these used 9.1 vCPU-minutes.", "Of these, the runs added for a study of the band edges with spin–orbit coupling (methods run: r²SCAN+SOC) used 3.2 vCPU-minutes.", "A calculation may also rest on runs that weren't added for it."]}}